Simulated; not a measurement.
{"property": "XPS core-level shifts at a defect", "host": "hafnon, HfSiO₄", "formula": "HfSiO4", "space_group": "I4_1/amd", "defect": "Al on a site of Si next to F on a site of O", "symbol": "Al_Si–F_O(0)", "charge": 0, "series": ["Core-level shifts of Al in hafnon, HfSiO₄", "Core-level shifts of F in hafnon, HfSiO₄", "Core-level shifts of the host's atoms around a guest on a site of Si next to F on a site of O in hafnon, HfSiO₄"], "method": "Every value is calculated by DFT, and not measured, in the plane-wave PAW program VASP 6.6.1. The cell has 180 sites, on a lattice from r²SCAN in our DFT code, with one mean-value k-point, a cutoff of 410 eV and the PAW files Al_GW, F, Hf_sv_GW, O and Si_GW. The start is the lowest state of this charge in an earlier search of many sites, shapes and spins, in r²SCAN and HSE06. Its relaxation is in the meta-GGA r²SCAN, as a closed shell. That state's bonds, charges and core levels are used to choose at most three atoms, within 5.5 Å of the defect. On that structure, r²SCAN, the screened hybrid HSE06 and the GGA PBEsol give each one's binding energy as the difference of two total energies (ΔSCF), without and with a whole core hole. Its electron leaves the cell, the valence electrons relax, and the atoms and the other core electrons are held. The hole has no spin, and there is no spin–orbit coupling. Such an energy holds a constant of the PAW file, so only its shift is given, from a reference in the same supercell. Our own code aligns each cell with the perfect one by its far atoms' core levels, and takes out the potential of a charged defect's images, as Kumagai and Oba's point charges (Phys. Rev. B 89, 195205) in the crystal's calculated static permittivity. Bader charges are from critic2, with the smooth valence density summed in the whole density's basins, so they can differ from all-electron ones. The warm-ups start from neutral atoms' density, which in a charged cell draws a harmless warning from VASP's mixer (BRMIX).", "definitions": "A positive shift is to a higher binding energy. It's that between two peaks of one sample, with one Fermi level, in the limit of few defects. A defect that moves the Fermi level also moves all the peaks together, which isn't counted. A charged defect's own potential is counted, with no screening by free carriers or by a nearby defect of the other sign. The initial-state part is from the Kohn–Sham core level in the ground state, and the screening part is the rest, which is negative where the electrons screen the hole better than at the reference. The final state is the one that an SCF with a closed shell reached, and there are no satellites, widths or intensities. Few atoms lie beside a dilute defect, so a shift doesn't show that its peak could be seen. A small v is a vacancy.", "lab_check": "This method missed its lab check, whose mark was a mean miss of 25%. On 36 shifts of a host's atom with one or two known bonds changed, r²SCAN's mean miss was 0.63 eV, or 56% of the measured shifts' mean size (59% in HSE06 and 52% in PBEsol). Of the 34 that were measured at 0.3 eV or more, it gave 33 the right sign and 1 almost no shift, but it gave the smaller shift of Si–H in silicon the wrong sign. All are lines of O, C, Si, Ge or As, so no metal's line was checked, and none was measured at a lone defect in a bulk crystal. They are of the same bond at a surface, at an interface or in a film, where its strain, screening and charge differ. Our shift was too large in 13 of the 14 where our defect was charged (mostly O–H), and too small in 15 of the 22 where it was neutral. On 6 shifts between two forms of a guest, mostly in heavily doped or implanted samples, r²SCAN's mean miss was 2.55 eV (89%), with every sign right. Most of that miss is from two shifts in SiO₂ between forms of opposite charge, which it made about 2.5 times too large.", "known_error": "In our tests in r²SCAN, a cell about twice as large moved 35 shifts at 16 charged defects by a mean 0.02 eV (1.5% of their mean size) and at most 0.08, and 12 shifts at 6 neutral ones by a mean 0.04 eV (6%) and at most 0.15, at a deep defect in silicon. A cutoff of 600 eV with harder PAW files for the light elements moved 20 shifts by a mean 0.01 eV (0.7%). Like atoms' core levels in the perfect cells differ by up to 0.04 eV, and mostly by under 0.01, so a shift of under 0.1 eV means little. Searching 61 defects again, with three times the random moves, found a lower state at 7 of their 183 stable charges (4%).", "notes": ["In our tests on a few gas molecules, the frozen core of this PAW file for Al put two Al 2p shifts a mean 0.15 eV (12%) off all-electron ΔSCF's in PySCF.", "In our tests on a few gas molecules, this PAW file for Hf, with its frozen core, made Hf 4f shifts from the HfO₂ molecule's line about 0.3 eV (19%) larger than all-electron ΔSCF's in PySCF."], "lines": [{"line": "Al 2p", "atom": "Al1", "which": "the defect's own Al", "neighbours_in_r²SCAN": "3 O at 1.70 Å and 1 F at 1.76 Å", "Bader_charge_in_r²SCAN_e": 2.47, "against": "the line of Al_Si(-1) in the same crystal", "shift_eV": {"r²SCAN": 1.2, "HSE06": 1.23, "PBEsol": 1.15}, "agreement_between_methods": "The three methods agree on the sign. They span 0.08 eV, or 7% of their mean size.", "parts_in_r²SCAN_eV": {"initial_state": 1.09, "screening": 0.11}, "alignment_and_images_included_in_r²SCAN_eV": 0.28, "reference_sites_in_r²SCAN": [{"neighbours": "4 O at 1.72 Å", "Bader_charge_e": 2.46}]}, {"line": "F 1s", "atom": "F2", "which": "the defect's own F", "neighbours_in_r²SCAN": "1 Al at 1.76 Å and 2 Hf at 2.18 to 2.43 Å", "Bader_charge_in_r²SCAN_e": -0.84, "against": "the line of F_O(+1) in the same crystal", "shift_eV": {"r²SCAN": -1.15, "HSE06": -1.17, "PBEsol": -1.1}, "agreement_between_methods": "The three methods agree on the sign. They span 0.07 eV, or 6% of their mean size.", "parts_in_r²SCAN_eV": {"initial_state": -1.16, "screening": 0.01}, "alignment_and_images_included_in_r²SCAN_eV": -0.29, "reference_sites_in_r²SCAN": [{"neighbours": "1 Si at 1.68 Å and 2 Hf at 2.28 to 2.52 Å", "Bader_charge_e": -0.86}]}, {"line": "Hf 4f", "atom": "Hf6", "which": "the Hf whose bonds the defect changes most, or one of several such, which is on or near a site of its own, 2.2 Å from the nearest part of the defect", "neighbours_in_r²SCAN": "7 O at 2.05 to 2.28 Å and 1 F at 2.18 Å", "Bader_charge_in_r²SCAN_e": 2.74, "against": "the line of Hf in the perfect crystal", "shift_eV": {"r²SCAN": 0.28, "HSE06": 0.29, "PBEsol": 0.27}, "agreement_between_methods": "The three methods agree on the sign. They span 0.02 eV, or 7% of their mean size.", "parts_in_r²SCAN_eV": {"initial_state": 0.26, "screening": 0.02}, "alignment_and_images_included_in_r²SCAN_eV": -0.01, "reference_sites_in_r²SCAN": [{"neighbours": "8 O at 2.12 to 2.26 Å", "Bader_charge_e": 2.74}]}], "structure_in_r²SCAN": {"shape": "One Al lies on a 4-fold site of Si, with 3 O at 1.70 Å and 1 F at 1.76 Å. One F lies on a 3-fold site of O, with 1 Al at 1.76 Å, 2 Hf at 2.18 to 2.43 Å and 4 O at 2.45 to 2.76 Å. Those two atoms are 1.76 Å apart.", "largest_force_eV_per_Å": 0.02, "triplet_above_the_closed_shell_at_this_structure_and_k_point_eV": 6.09, "nearest_and_most_shifted_atoms": {"columns": "atom, x, y and z (Å from the defect's middle), Bader charge (e), and initial-state shift (eV; Al 2p, F 1s, Hf 4f and O 1s) from its own site in the perfect crystal, or for one of the defect's own atoms from its reference", "rows": ["Al1 0.000 -0.693 -0.544 +2.47 +1.09", "F2 0.000 0.693 0.544 -0.84 -1.16", "O3 1.265 -0.579 -1.674 -1.43 -0.69", "O4 -1.263 -0.579 -1.675 -1.43 -0.70", "O5 0.002 -1.801 0.746 -1.44 -0.46", "Hf6 0.001 2.824 1.008 +2.74 +0.26", "Hf7 0.002 -0.655 2.570 +2.73 +0.07", "O8 0.003 1.490 2.860 -1.49 +0.04", "O9 -1.204 2.715 -0.891 -1.48 +0.10", "O10 1.208 2.717 -0.892 -1.48 +0.10", "O11 -2.051 -0.539 2.075 -1.48 +0.07", "O12 2.055 -0.538 2.074 -1.48 +0.07", "Hf13 0.001 -0.568 -3.481 +2.73 -0.22", "O14 2.066 2.723 1.413 -1.48 +0.07", "O15 -2.065 2.723 1.416 -1.48 +0.07", "O16 0.002 -2.660 -3.080 -1.48 -0.05", "Hf17 3.272 -0.570 -2.019 +2.73 -0.23", "Hf18 -3.271 -0.576 -2.021 +2.73 -0.24", "O19 0.007 4.828 0.591 -1.47 +0.29"]}, "references": {"Al_Si(-1)": "One Al lies on a 4-fold site of Si, with 4 O at 1.72 Å.", "F_O(+1)": "One F lies on a 3-fold site of O, with 1 Si at 1.68 Å and 2 Hf at 2.28 to 2.52 Å."}, "primitive_cell_Å": ["3.2906 3.2906 2.9854", "-3.2906 -3.2906 2.9854", "3.2906 -3.2906 -2.9854"], "supercell_matrix": [[3, 1, 1], [-1, 0, 2], [-2, -3, -2]], "nearest_image_Å": 13.7}, "run_times": ["r²SCAN relaxation in VASP, with core levels and a triplet's single point, 3 runs (180 atoms): 1,687 to 2,757 s each on 16 vCPUs (AMD EPYC).", "r²SCAN relaxation of the perfect cell in VASP, with core levels (180 atoms): 632 s on 16 vCPUs (AMD EPYC).", "r²SCAN single point in VASP, and its Bader charges in critic2, 4 runs (180 atoms): 322 to 461 s each on 16 vCPUs (AMD EPYC, Intel Xeon).", "r²SCAN single points without a core hole and with each, in VASP, from a semilocal warm-up, 5 runs (180 atoms): 662 to 1,676 s each on 16 vCPUs (AMD EPYC).", "HSE06 single point without a core hole, in VASP, from a semilocal warm-up, 4 runs (180 atoms): 1,890 to 2,858 s each on 16 vCPUs (AMD EPYC).", "HSE06 single point with a core hole, in VASP, from a semilocal warm-up, 7 runs (180 atoms): 1,685 to 3,830 s each on 16 vCPUs (AMD EPYC, Intel Xeon).", "PBEsol single points without a core hole and with each, in VASP, from a semilocal warm-up, 5 runs (180 atoms): 298 to 1,232 s each on 16 vCPUs (AMD EPYC, Intel Xeon).", "PBEsol single point without a core hole, in VASP, from a semilocal warm-up (180 atoms): 259 s on 16 vCPUs (AMD EPYC)."]}